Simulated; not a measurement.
{"material": "Ti₄P₃ on AlGaN₂(0001)", "family": "contacts to nitride semiconductors", "design": {"semiconductor": "AlGaN2", "face": "(0001)", "contact": "Ti4P3"}, "name": "Ti₄P₃ on AlGaN₂(0001)", "semiconductor": "AlGaN2", "semiconductor_face": "(0001)", "contact": "Ti4P3", "contact_structure": "relaxed from COD 1539452", "contact_space_group": "I-43d", "spin": "none, so any magnetic order is left out", "terminating_element": null, "segregated_element": null, "method": "Periodic cells of alternating semiconductor and contact, each with two interfaces and its own orientation of the contact, which takes the strain. The learned potential PET-MAD chose each cell's endings and arrangement. Our DFT code then relaxed all but the semiconductor's middle in r²SCAN (PAW, 480 eV). A barrier joins r²SCAN's Fermi level to the bulk's HSE06 band edges through the electrostatic potential in that middle, with spin–orbit coupling in the valence edge. It is the named face's, and the interface energy is the mean of that face's and the opposite one's. The interface energy is against the bulk semiconductor and the strained contact, whose strain energy is the learned potential's, at the chemical potentials given, which are in the middle of any range that is left free, and against the pure element for any added atoms. That with no reservoir has each cell at the potentials that favour it least, of those that the two crystals allow with the difference between the two mixed elements held as given. A relaxation has settled once its forces are under 0.12 eV/Å and the next step promises under 0.03 eV, or once they are under 0.35 eV/Å and two steps have gained under 0.03 eV.", "check_against_measurements": {"summary": "This method failed its comparison with measurements on such contacts. Against published electron barriers of 13 contacts on GaN and AlN, it was 1.16 eV off (root mean square), though studies of n-type and p-type layers differ by more than that among themselves. Within one study, the difference between two contacts was 1.00 eV off, which is worse than the 0.42 eV of predicting none. AlGaN₂, BN, most compounds and interface energies are unchecked. That comparison came before the search was made to favour stoichiometric faces, and a rerun of most of its cases was still worse than predicting none. The calculated gaps of GaN and AlN are 3.15 and 5.61 eV, against a measured 3.43 (Liu et al., MRS Proceedings) and 6.02 (Physical Review B 82, 075208, 2010). So these values are this method's, and aren't known to be a real contact's.", "properties": {}}, "notes": ["with one cell, the barrier is that of the arrangement found, and another search could give a different one", "across this face the ordered alloy is a stack of pure planes, and each face is tried with only three of its four endings, so which parent compound's layer the contact meets, and a surplus of up to a plane, needn't be a preference", "on this polar face the barrier is rough, as the potential's slope in the semiconductor's middle is followed in a straight line to the face", "every interface is clean and at 0 K; the search lets the outer 3 to 4 Å of each crystal mix, which for a reactive metal can take up most or all of the contact, as that may be only 11 Å thick", "the search is short and can miss the lowest arrangement, and the barriers have no image lowering or band bending", "the k-mesh is shifted to leave out the zone's centre, so states at a band's very edge aren't sampled; a negative barrier means that the Fermi level lies in the band, and its size is rough", "VASP supplied the band edges' small steps from the k-mesh to the true extrema, and the spin–orbit shift", "the two mixed elements' chemical potentials differ as the energies of formation of AlN and GaN do, or as nearly as the contact allows", "in choosing the cells, any more or less N than a stoichiometric face has was priced at whichever end of the semiconductor's range of chemical potentials favours it least", "AlGaN₂ is an ordered crystal, which stands for the alloy with equal parts", "the search could add or remove outer atoms, so the element that meets the contact needn't be the one that usually ends this face"], "caution": "Some of these results are doubtful; see the notes after them.", "electron_barrier_eV": 1.13, "hole_barrier_eV": 3.05, "hse06_band_gap_eV": 4.18, "interface_energy_J_per_m2": 0.29, "interface_energy_with_no_reservoir_J_per_m2": 1.91, "values_are": "means over the cells", "cells_without_a_result": 0, "barrier_standard_error_eV": 0.27, "barrier_standard_error_is": "from the 0.27 eV by which such a contact's cells usually scatter", "chemical_potentials_against_the_elements_eV": {"Al": -2.6, "Ga": -0.65, "N": -0.65, "Ti": -1.1, "P": -1.47}, "cells": [{"contact_face": "(211)", "contact_strains_percent": [4.0, -2.0], "area_angstrom2": 68.5, "formula": "Al32Ga31N72P23Ti38", "electron_barrier_eV": 1.13, "hole_barrier_eV": 3.05, "interface_energy_J_per_m2": 0.29, "rough_electron_barrier_at_the_opposite_face_eV": 1.94, "k_mesh": [4, 4, 1], "largest_force_eV_per_angstrom": 0.095, "relaxation_settled": true, "thickest_mixed_layer_angstrom": 0.0, "contact_atoms": 61, "contact_atoms_over_3.6_angstrom_from_the_semiconductors": 34, "structure_from_the_learned_potential": {"lattice_angstrom": [[6.291, 0.0, 0.0], [0.0, 10.896, 0.0], [-2.096, 4.216, 34.929]], "species": ["Ti", "Ti", "P", "P", "Ti", "Ti", "P", "P", "P", "P", "Ti", "Ti", "Ti", "Ti", "Ti", "N", "N", "N", "N", "N", "N", "N", "N", "Ga", "Ga", "Ga", "Ga", "Ga", "Ga", "Ga", "N", "N", "N", "N", "N", "N", "N", "N", "Al", "Al", "Al", "Al", "Al", "Al", "Al", "Al", "N", "N", "N", "N", "N", "N", "N", "N", "Ga", "Ga", "Ga", "Ga", "Ga", "Ga", "Ga", "Ga", "N", "N", "N", "N", "N", "N", "N", "N", "Al", "Al", "Al", "Al", "Al", "Al", "Al", "Al", "N", "N", "N", "N", "N", "N", "N", "N", "Ga", "Ga", "Ga", "Ga", "Ga", "Ga", "Ga", "Ga", "N", "N", "N", "N", "N", "N", "N", "N", "Al", "Al", "Al", "Al", "Al", "Al", "Al", "Al", "N", "N", "N", "N", "N", "N", "N", "N", "Ga", "Ga", "Ga", "Ga", "Ga", "Ga", "Ga", "Ga", "N", "N", "N", "N", "N", "Al", "N", "Al", "N", "Al", "Al", "Al", "Al", "Al", "N", "Al", "N", "N", "N", "Ti", "N", "N", "N", "N", "Ti", "N", "Ti", "Ti", "Ti", "Ti", "Ti", "Ti", "P", "P", "Ti", "P", "P", "P", "Ti", "Ti", "Ti", "Ti", "Ti", "Ti", "P", "P", "Ti", "Ti", "P", "P", "P", "P", "Ti", "Ti", "Ti", "Ti", "Ti", "Ti", "P", "P", "Ti", "Ti", "P", "P", "P", "P", "Ti", "Ti", "Ti", "Ti"], "cartesian_positions_angstrom": [[5.849, 5.722, -14.625], [2.685, 5.783, -14.55], [0.974, 3.67, -14.132], [4.126, 7.78, -14.111], [6.07, 9.283, -13.665], [2.946, 2.068, -13.653], [2.059, 10.438, -13.692], [5.205, 0.772, -13.312], [4.069, 4.31, -13.253], [0.98, 7.084, -13.141], [5.721, 2.896, -12.326], [2.63, 8.612, -12.207], [4.827, 6.386, -12.0], [1.068, 0.624, -11.844], [1.7, 4.694, -11.477], [1.459, 2.57, -11.066], [6.24, 5.484, -10.79], [4.665, 8.084, -10.671], [3.27, 5.509, -10.664], [3.012, -0.022, -10.578], [4.762, 2.727, -10.521], [1.677, 8.202, -10.434], [0.023, 10.856, -10.383], [3.135, 1.828, -9.976], [4.648, 9.962, -9.965], [0.086, 7.276, -9.88], [4.746, 4.522, -9.823], [3.145, 7.185, -9.72], [6.282, 1.855, -9.736], [1.597, 9.942, -9.655], [3.13, 1.829, -7.999], [6.296, 7.266, -7.947], [4.694, 9.976, -7.966], [4.73, 4.554, -7.92], [0.01, 1.824, -7.865], [3.156, 7.248, -7.839], [1.58, 4.54, -7.839], [1.565, 9.975, -7.783], [0.055, 5.42, -7.337], [3.152, 0.021, -7.32], [3.107, 5.402, -7.306], [4.698, 2.74, -7.328], [1.59, 2.788, -7.323], [4.73, 8.173, -7.314], [6.26, 10.886, -7.299], [1.571, 8.145, -7.265], [-0.017, -0.0, -5.428], [3.152, 0.01, -5.439], [1.576, 2.709, -5.427], [-0.01, 5.458, -5.435], [4.709, 2.724, -5.452], [3.158, 5.447, -5.415], [1.57, 8.162, -5.406], [4.724, 8.18, -5.437], [4.712, 9.989, -4.748], [1.571, 9.993, -4.761], [-0.001, 1.822, -4.761], [4.722, 4.545, -4.756], [3.142, 1.822, -4.749], [1.571, 4.54, -4.777], [-0.006, 7.255, -4.745], [3.155, 7.255, -4.752], [4.718, 9.988, -2.798], [1.573, 9.988, -2.798], [0.0, 1.816, -2.798], [4.718, 4.54, -2.798], [3.145, 1.816, -2.798], [1.573, 4.54, -2.798], [0.0, 7.264, -2.798], [3.145, 7.264, -2.798], [0.0, 0.0, -2.226], [3.145, 0.0, -2.226], [1.573, 2.724, -2.226], [0.0, 5.448, -2.226], [4.718, 2.724, -2.226], [3.145, 5.448, -2.226], [1.573, 8.172, -2.226], [4.718, 8.172, -2.226], [0.0, 0.0, -0.334], [3.145, 0.0, -0.334], [1.573, 2.724, -0.334], [0.0, 5.448, -0.334], [4.718, 2.724, -0.334], [3.145, 5.448, -0.334], [1.573, 8.172, -0.334], [4.718, 8.172, -0.334], [4.718, 9.988, 0.334], [1.573, 9.988, 0.334], [0.0, 1.816, 0.334], [4.718, 4.54, 0.334], [3.145, 1.816, 0.334], [1.573, 4.54, 0.334], [0.0, 7.264, 0.334], [3.145, 7.264, 0.334], [4.718, 9.988, 2.3], [1.573, 9.988, 2.3], [0.0, 1.816, 2.3], [4.718, 4.54, 2.3], [3.145, 1.816, 2.3], [1.573, 4.54, 2.3], [0.0, 7.264, 2.3], [3.145, 7.264, 2.3], [0.0, 0.0, 2.872], [3.145, 0.0, 2.872], [1.573, 2.724, 2.872], [0.0, 5.448, 2.872], [4.718, 2.724, 2.872], [3.145, 5.448, 2.872], [1.573, 8.172, 2.872], [4.718, 8.172, 2.872], [-0.008, 0.004, 4.772], [3.158, 0.004, 4.785], [1.572, 2.718, 4.773], [-0.002, 5.449, 4.766], [4.722, 2.721, 4.765], [3.148, 5.45, 4.801], [1.568, 8.169, 4.803], [4.704, 8.175, 4.797], [4.728, 9.993, 5.43], [1.57, 10.011, 5.391], [-0.003, 1.819, 5.421], [4.734, 4.524, 5.407], [3.152, 1.83, 5.416], [1.56, 4.531, 5.402], [-0.018, 7.252, 5.409], [3.142, 7.263, 5.425], [1.569, 10.025, 7.357], [6.254, 7.25, 7.39], [4.75, 4.51, 7.379], [1.553, 4.527, 7.374], [3.162, 1.842, 7.398], [4.746, 8.185, 7.999], [-0.0, 1.826, 7.399], [3.157, 5.343, 7.871], [3.129, 7.252, 7.551], [1.494, 8.226, 7.859], [3.146, 0.025, 7.907], [1.572, 2.719, 7.95], [-0.0, 5.435, 7.974], [4.736, 2.717, 8.002], [4.747, 9.989, 7.45], [0.032, 0.046, 7.983], [1.411, 8.289, 9.729], [3.201, 5.227, 9.751], [3.141, 0.048, 9.775], [2.983, 7.171, 10.015], [1.57, 2.702, 9.846], [-0.008, 5.419, 9.885], [0.083, 0.145, 9.912], [4.764, 2.701, 9.95], [4.769, 10.06, 10.566], [4.655, 8.175, 9.994], [1.582, 9.99, 10.699], [1.618, 4.547, 10.736], [3.148, 1.784, 10.739], [4.771, 4.537, 10.768], [0.072, 1.949, 10.848], [0.054, 7.246, 10.861], [2.09, 6.552, 12.095], [3.316, 10.651, 12.492], [4.018, 8.083, 12.498], [0.028, 9.252, 12.505], [1.929, 2.91, 12.724], [5.154, 5.9, 12.848], [3.959, 1.826, 13.706], [2.924, 4.997, 13.713], [0.743, 7.31, 13.872], [6.075, 3.779, 13.753], [4.868, 9.986, 14.428], [1.686, 10.098, 14.258], [3.084, 8.091, 14.778], [-0.038, 1.171, 14.446], [4.909, 6.471, 15.352], [1.831, 2.557, 15.322], [4.195, 3.782, 15.369], [1.05, 5.212, 15.345], [3.092, 0.471, 15.84], [-0.067, 8.616, 15.919], [1.811, 7.196, 16.681], [4.998, 1.821, 16.592], [0.758, 10.804, 16.882], [3.887, 9.224, 16.932], [2.784, 4.549, 17.233], [5.918, 4.489, 17.234], [1.007, 2.476, 17.643], [4.154, 6.539, 17.677], [2.856, 1.024, 18.434], [5.995, 8.025, 18.452], [1.981, 9.316, 18.454], [5.17, 10.64, 18.451], [0.989, 5.858, 18.795], [4.154, 3.156, 18.777], [6.007, 1.728, 19.604], [2.821, 7.308, 19.561], [4.937, 5.343, 19.856], [1.908, 3.737, 19.796]]}, "structure_relaxed_in_r2scan": {"lattice_angstrom": [[6.291, 0.0, 0.0], [0.0, 10.896, 0.0], [-2.147, 4.287, 35.062]], "species": ["Ti", "Ti", "P", "P", "Ti", "Ti", "P", "P", "P", "P", "Ti", "Ti", "Ti", "Ti", "Ti", "N", "N", "N", "N", "N", "N", "N", "N", "Ga", "Ga", "Ga", "Ga", "Ga", "Ga", "Ga", "N", "N", "N", "N", "N", "N", "N", "N", "Al", "Al", "Al", "Al", "Al", "Al", "Al", "Al", "N", "N", "N", "N", "N", "N", "N", "N", "Ga", "Ga", "Ga", "Ga", "Ga", "Ga", "Ga", "Ga", "N", "N", "N", "N", "N", "N", "N", "N", "Al", "Al", "Al", "Al", "Al", "Al", "Al", "Al", "N", "N", "N", "N", "N", "N", "N", "N", "Ga", "Ga", "Ga", "Ga", "Ga", "Ga", "Ga", "Ga", "N", "N", "N", "N", "N", "N", "N", "N", "Al", "Al", "Al", "Al", "Al", "Al", "Al", "Al", "N", "N", "N", "N", "N", "N", "N", "N", "Ga", "Ga", "Ga", "Ga", "Ga", "Ga", "Ga", "Ga", "N", "N", "N", "N", "N", "Al", "N", "Al", "N", "Al", "Al", "Al", "Al", "Al", "N", "Al", "N", "N", "N", "Ti", "N", "N", "N", "N", "Ti", "N", "Ti", "Ti", "Ti", "Ti", "Ti", "Ti", "P", "P", "Ti", "P", "P", "P", "Ti", "Ti", "Ti", "Ti", "Ti", "Ti", "P", "P", "Ti", "Ti", "P", "P", "P", "P", "Ti", "Ti", "Ti", "Ti", "Ti", "Ti", "P", "P", "Ti", "Ti", "P", "P", "P", "P", "Ti", "Ti", "Ti", "Ti"], "cartesian_positions_angstrom": [[5.803, 5.641, -14.653], [2.638, 5.681, -14.556], [0.925, 3.606, -14.182], [4.103, 7.692, -14.158], [6.03, 9.217, -13.698], [2.897, 2.091, -13.693], [1.999, 10.378, -13.686], [5.13, 0.757, -13.373], [4.06, 4.263, -13.226], [0.895, 6.974, -13.171], [5.732, 2.823, -12.384], [2.517, 8.439, -12.313], [4.822, 6.351, -12.09], [1.279, 0.607, -11.745], [1.657, 4.729, -11.389], [1.476, 2.608, -10.993], [6.25, 5.481, -10.699], [4.665, 8.082, -10.641], [3.248, 5.478, -10.612], [2.975, 0.036, -10.547], [4.787, 2.724, -10.523], [1.669, 8.173, -10.45], [0.018, 10.864, -10.411], [3.146, 1.887, -9.954], [4.632, 9.963, -10.025], [0.055, 7.28, -9.887], [4.755, 4.515, -9.835], [3.155, 7.185, -9.739], [6.29, 1.857, -9.746], [1.573, 9.904, -9.672], [3.133, 1.833, -7.965], [6.291, 7.268, -7.925], [4.683, 9.983, -7.976], [4.728, 4.551, -7.903], [0.014, 1.819, -7.854], [3.15, 7.249, -7.831], [1.576, 4.54, -7.799], [1.562, 9.972, -7.788], [0.047, 5.426, -7.34], [3.148, 0.02, -7.331], [3.11, 5.406, -7.313], [4.704, 2.745, -7.326], [1.588, 2.788, -7.317], [4.722, 8.176, -7.329], [6.253, 10.883, -7.319], [1.568, 8.138, -7.272], [-0.017, -0.003, -5.428], [3.149, 0.009, -5.432], [1.575, 2.706, -5.409], [-0.011, 5.46, -5.419], [4.713, 2.724, -5.435], [3.159, 5.449, -5.403], [1.57, 8.165, -5.396], [4.723, 8.185, -5.432], [4.71, 9.989, -4.757], [1.569, 9.993, -4.771], [-0.002, 1.817, -4.766], [4.722, 4.546, -4.761], [3.144, 1.82, -4.756], [1.571, 4.542, -4.788], [-0.009, 7.258, -4.754], [3.156, 7.257, -4.762], [4.718, 9.988, -2.798], [1.573, 9.988, -2.798], [0.0, 1.816, -2.798], [4.718, 4.54, -2.798], [3.145, 1.816, -2.798], [1.573, 4.54, -2.798], [0.0, 7.264, -2.798], [3.145, 7.264, -2.798], [0.0, 0.0, -2.226], [3.145, 0.0, -2.226], [1.573, 2.724, -2.226], [0.0, 5.448, -2.226], [4.718, 2.724, -2.226], [3.145, 5.448, -2.226], [1.573, 8.172, -2.226], [4.718, 8.172, -2.226], [0.0, 0.0, -0.334], [3.145, 0.0, -0.334], [1.573, 2.724, -0.334], [0.0, 5.448, -0.334], [4.718, 2.724, -0.334], [3.145, 5.448, -0.334], [1.573, 8.172, -0.334], [4.718, 8.172, -0.334], [4.718, 9.988, 0.334], [1.573, 9.988, 0.334], [0.0, 1.816, 0.334], [4.718, 4.54, 0.334], [3.145, 1.816, 0.334], [1.573, 4.54, 0.334], [0.0, 7.264, 0.334], [3.145, 7.264, 0.334], [4.718, 9.988, 2.3], [1.573, 9.988, 2.3], [0.0, 1.816, 2.3], [4.718, 4.54, 2.3], [3.145, 1.816, 2.3], [1.573, 4.54, 2.3], [0.0, 7.264, 2.3], [3.145, 7.264, 2.3], [0.0, 0.0, 2.872], [3.145, 0.0, 2.872], [1.573, 2.724, 2.872], [0.0, 5.448, 2.872], [4.718, 2.724, 2.872], [3.145, 5.448, 2.872], [1.573, 8.172, 2.872], [4.718, 8.172, 2.872], [0.0, 0.012, 4.758], [3.147, 0.006, 4.77], [1.568, 2.719, 4.77], [-0.001, 5.439, 4.757], [4.721, 2.72, 4.764], [3.149, 5.445, 4.781], [1.578, 8.176, 4.771], [4.714, 8.176, 4.777], [4.728, 10.007, 5.423], [1.564, 10.004, 5.42], [-0.006, 1.816, 5.45], [4.729, 4.525, 5.433], [3.149, 1.827, 5.433], [1.565, 4.532, 5.426], [0.004, 7.25, 5.402], [3.143, 7.261, 5.432], [1.556, 10.011, 7.374], [6.298, 7.239, 7.345], [4.739, 4.513, 7.394], [1.56, 4.527, 7.386], [3.15, 1.833, 7.392], [4.763, 8.191, 7.885], [-0.01, 1.819, 7.419], [3.153, 5.385, 7.923], [3.142, 7.257, 7.442], [1.528, 8.203, 7.922], [3.142, 0.011, 7.935], [1.569, 2.716, 7.977], [0.001, 5.444, 7.993], [4.715, 2.711, 8.039], [4.741, 10.015, 7.384], [0.013, 0.029, 8.046], [1.5, 8.244, 9.793], [3.185, 5.303, 9.797], [3.127, 0.017, 9.787], [3.122, 7.263, 10.197], [1.565, 2.692, 9.859], [-0.019, 5.432, 9.902], [0.028, 0.103, 9.991], [4.704, 2.688, 9.981], [4.704, 9.94, 10.622], [4.796, 8.197, 9.743], [1.568, 9.946, 10.792], [1.582, 4.585, 10.742], [3.104, 1.751, 10.763], [4.755, 4.548, 10.793], [0.049, 1.967, 10.847], [-0.06, 7.265, 10.862], [1.998, 6.534, 12.183], [3.251, 10.648, 12.561], [3.844, 8.067, 12.798], [-0.104, 9.214, 12.568], [1.816, 2.856, 12.751], [5.065, 5.926, 12.865], [3.882, 1.828, 13.776], [2.83, 4.895, 13.703], [0.674, 7.342, 13.955], [6.018, 3.792, 13.777], [4.807, 10.038, 14.542], [1.589, 10.171, 14.312], [2.967, 8.164, 14.974], [-0.118, 1.188, 14.557], [4.824, 6.46, 15.426], [1.754, 2.552, 15.409], [4.126, 3.824, 15.428], [0.98, 5.203, 15.406], [2.997, 0.489, 15.945], [-0.176, 8.626, 16.016], [1.687, 7.17, 16.79], [4.907, 1.863, 16.673], [0.666, 10.807, 16.982], [3.806, 9.308, 17.051], [2.701, 4.509, 17.325], [5.833, 4.523, 17.319], [0.923, 2.503, 17.732], [4.057, 6.526, 17.751], [2.765, 1.076, 18.543], [5.886, 8.014, 18.557], [1.886, 9.328, 18.565], [5.098, 10.664, 18.584], [0.875, 5.878, 18.891], [4.073, 3.172, 18.873], [5.937, 1.766, 19.703], [2.755, 7.301, 19.649], [4.826, 5.312, 19.95], [1.797, 3.801, 19.894]]}}], "notes_on_the_results": {"notes": ["in cell 1 the two interfaces together hold much more N than the semiconductor's formula gives, as the search could add and remove atoms; a real contact with less N to draw on could have another barrier", "the search could add or remove atoms at the chemical potentials given, as if from a reservoir, and the interface energy includes what that gained; had the two crystals been their only source, with pure elements left over or the alloy's proportions shifted, the same cells would give 1.91 J/m², or less if those elements reacted in turn"]}, "run_times": ["structure search with the learned potential PET-MAD (196 atoms): 1,146 s on 16 vCPUs (AMD EPYC).", "r²SCAN relaxation in our DFT code (196 atoms): 492 s on 16 vCPUs (Intel Xeon).", "r²SCAN single point in our DFT code (196 atoms): 1,826 s on 16 vCPUs (Intel Xeon)."]}